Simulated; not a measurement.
{"formula": "C10H10CrO5S", "space_group": "P-1", "property": "Bader charges", "method": {"name": "r²SCAN+rVV10, with Bader's analysis of the density", "program": "our DFT code", "known_error": "In our tests on over 100 crystals, our DFT code's and VASP's mean charges of an element differed by 0.01 e in the median, and by about 0.3 e at most, in perchlorates, where our DFT code's match a calculation with all the electrons."}, "notes": ["Sites are numbered by element in the order of the structure's list, and are given only where an element's atoms differ by 0.05 e or more.", "A Bader charge is not an oxidation state: in a salt it's usually smaller, and in an alloy it also counts how the atoms share the space.", "Our own script averages the atoms' charges, and gives any maximum of the density on a bond between two like atoms of a non-metal or metalloid to those atoms.", "The remaining notes are on the crystal's structure and ground state.", "In a crystal of molecules, the gap in r²SCAN+rVV10 was typically 35 to 45% narrower than by G₀W₀ in our tests."], "values": {"mean_charges_e": {"Cr": 1.28, "H": 0.04, "C": 0.41, "O": -1.21, "S": 0.26}, "charges_of_unlike_sites_e": {"H1": 0.0, "H2": 0.01, "H3": 0.02, "H4": 0.03, "H5": 0.01, "H6": 0.07, "H7": 0.05, "H8": 0.06, "H9": 0.06, "H10": 0.07, "C1": 0.93, "C2": 0.95, "C3": 0.91, "C4": -0.01, "C5": 0.04, "C6": -0.42, "C7": -0.01, "C8": 0.96, "C9": 0.93, "C10": -0.13}, "mean_basin_volumes_Å3": {"Cr": 7.8, "H": 6.6, "C": 9.9, "O": 19.7, "S": 23.9}}, "structure": {"cell": {"a": 6.005, "b": 8.44, "c": 12.321, "alpha": 77.84, "beta": 80.83, "gamma": 87.24}, "sites": [["Cr", "2i", 0.178, 0.2773, 0.1909], ["H", "2i", 0.086, 0.644, 0.3704], ["H", "2i", 0.1375, 0.3913, 0.5166], ["H", "2i", 0.1253, 0.0982, 0.6123], ["H", "2i", 0.1648, 0.4459, 0.6443], ["H", "2i", 0.1573, 0.151, 0.7397], ["H", "2i", 0.2409, 0.8367, 0.1975], ["H", "2i", 0.3442, 0.9815, 0.078], ["H", "2i", 0.4655, 0.731, 0.3462], ["H", "2i", 0.4681, 0.1297, 0.835], ["H", "2i", 0.496, 0.232, 0.5226], ["C", "2i", 0.0098, 0.7608, 0.6694], ["C", "2i", 0.0249, 0.8271, 0.8726], ["C", "2i", 0.039, 0.4781, 0.1449], ["C", "2i", 0.0976, 0.355, 0.6078], ["C", "2i", 0.1978, 0.188, 0.6484], ["C", "2i", 0.333, 0.0562, 0.2352], ["C", "2i", 0.3675, 0.9314, 0.1644], ["C", "2i", 0.3803, 0.3093, 0.0543], ["C", "2i", 0.3782, 0.3812, 0.2546], ["C", "2i", 0.4528, 0.1896, 0.6134], ["O", "2i", 0.0432, 0.3966, 0.8822], ["O", "2i", 0.1178, 0.7857, 0.5819], ["O", "2i", 0.148, 0.891, 0.911], ["O", "2i", 0.5035, 0.3307, 0.9715], ["O", "2i", 0.4968, 0.4474, 0.2943], ["S", "2i", 0.4171, 0.0114, 0.3613]], "relaxed_in": "r²SCAN+rVV10", "starting_structure": "a measured one from the Crystallography Open Database"}, "ground_state": {"method": "r²SCAN+rVV10", "program": "our DFT code", "energy_above_hull_meV_per_atom": 342, "magnetic_order": "none"}, "run_times": {"this_property": ["Our DFT code, r²SCAN+rVV10 single point with Bader charges (54 atoms, 72 k-points): 46 s on 16 vCPUs (AMD EPYC)."]}}